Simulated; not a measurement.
{"formula": "La3NiSn3Ge2", "space_group": "P-62m", "property": "relaxed structure and formation energy", "method": {"name": "r²SCAN", "program": "dft", "known_error": "On alloys and other crystals with few anions or none in our tests, it missed measured formation enthalpies by 0.05 eV per atom and volumes by 1.5% on average. Its competing phases and elements may have used any of our builds. Put on one zero, their energies agreed within 0.13 meV per atom in nine of ten, but about one magnetic run in fifty ended in another state."}, "notes": ["A learned potential took the relaxation's first steps, and DFT finished it. No distortion of lower symmetry was looked for, except any that an order of spins or orbitals brings, so the crystal may be unstable against one.", "The values with spin–orbit coupling rest on a further run, with no atom moved. All the others leave it out.", "The hull is built from a list of measured and predicted phases of these elements, in the same method. Most of those were relaxed by a learned potential and then loosely by DFT, which in a few left the potential's cell as it was.", "In our tests the cohesive energies of 22 transition metals missed by 0.4 eV per atom on average, and a compound carries its elements' errors in proportion.", "The states at the Fermi level are averaged over about 0.1 eV.", "Our list of phases has no other structure of this formula, so none was compared.", "r²SCAN puts grey tin, the reference for Sn, about 0.1 eV per atom too far below white tin, the metal (against the real difference in Mehl et al., arXiv:2010.07168). So a metal's formation energy can be about 0.1 eV too high for each Sn atom, as our fit to measured intermetallics also finds, with a wide scatter. That changes its energy above the hull only where elemental Sn is a competing phase."], "values": {"formation_energy_eV_per_atom": -0.702, "energy_above_hull_meV_per_atom": 122, "cohesive_energy_eV_per_atom": 4.48, "band_gap_eV": 0.0, "states_at_fermi_level_per_eV_per_atom": 0.54, "unenhanced_sommerfeld_coefficient_mJ_per_K2_per_mol_of_atoms": 1.28, "density_g_per_cm3": 7.26, "volume_Å3_per_atom": 24.82, "magnetic_order": "none", "formation_energy_with_spin_orbit_eV_per_atom": -0.703, "band_gap_with_spin_orbit_eV": 0.0, "states_at_fermi_level_with_spin_orbit_per_eV_per_atom": 0.54, "dimensions_of_bonding": 3, "is_polar": false, "nearest_neighbours_Å": {"Ni–Sn": 2.83, "Sn–Ge": 3.02, "La–Ni": 3.03}, "neighbours": {"La": "1 Ni at 3.03 Å, 4 Ge at 3.22 Å and 6 Sn (4 at 3.43 and 2 at 3.59 Å)", "Ni": "6 Sn at 2.83 Å and 3 La at 3.03 Å", "Sn": "2 Ni at 2.83 Å, 2 Ge at 3.02 Å, 2 Sn at 3.11 Å and 6 La (4 at 3.43 and 2 at 3.59 Å)", "Ge": "3 Sn at 3.02 Å and 6 La at 3.22 Å"}, "lowest_mixture_of_other_formulas": [{"formula": "La2Sn3", "space_group": "P-1", "share_of_atoms": 0.556, "formation_energy_eV_per_atom": -0.837, "structure_is_from": "the Materials Project"}, {"formula": "LaNiGe2", "space_group": "Cmcm", "share_of_atoms": 0.444, "formation_energy_eV_per_atom": -0.809, "structure_is_from": "the Materials Project"}], "energy_above_that_mixture_meV_per_atom": 122}, "structure": {"cell": {"a": 7.681, "c": 4.373}, "sites": [["La", "3f", 0.395, 0, 0], ["Ni", "1a", 0, 0, 0], ["Sn", "3g", 0.7663, 0, 0.5], ["Ge", "2d", "1/3", "2/3", 0.5]], "relaxed_in": "r²SCAN", "before_relaxation": {"source": "a calculated one from the Alexandria database", "space_group": "P-62m", "cell": {"a": 7.71, "c": 4.377}, "sites": [["La", "3f", 0.395, 0, 0], ["Ni", "1a", 0, 0, 0], ["Sn", "3g", 0.7641, 0, 0.5], ["Ge", "2d", "1/3", "2/3", 0.5]]}}, "notes_on_the_results": {"notes": ["The formation energy is relative to double hcp La, ferromagnetic fcc Ni, grey Sn and diamond Ge.", "No lower state came from starting with parallel or opposed spins."]}, "run_times": {"relaxation_and_ground_state": ["The learned potential PET-OMat, first guess at the structure, which DFT may not use (9 atoms): 7 s on 4 vCPUs (AMD EPYC).", "r²SCAN single point, 9 runs: from 16 s (9 atoms, 200 k-points, light settings) to 46 s (18 atoms, 100 k-points, spin-polarised, light settings) on 4 vCPUs (Intel Xeon), summing to 4.4 min.", "r²SCAN single point, 2 runs (18 atoms, spin-polarised, light settings): 34 s (144 k-points) and 53 s (180 k-points) on 16 vCPUs.", "r²SCAN relaxation (9 atoms, 225 k-points, 5 steps): 39 s on 4 vCPUs (Intel Xeon).", "r²SCAN single point with band energies (9 atoms, 225 k-points, bands at 116 k-points): 14 s on 16 vCPUs (AMD EPYC).", "r²SCAN single point with density of states (9 atoms, 112 k-points, 896-point k-mesh for the density of states): 31 s on 4 vCPUs (Intel Xeon).", "r²SCAN+SOC single point with density of states (9 atoms, 112 k-points, 896-point k-mesh for the density of states): 75 s on 16 vCPUs (Intel Xeon).", "Together these used 70 vCPU-minutes."]}}